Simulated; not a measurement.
{"formula": "AgCuHgGeS4", "space_group": "I-4", "property": "point defect", "of": {"defect": "S vacancy"}, "method": {"name": "r²SCAN supercell at one k-point, searched from several starting structures in PBEsol, corrected for its size, and set against HSE06's band edges", "program": "VASP 6.6.1, with our DFT code for the band edges and the permittivity, and pydefect 0.10.1 for the correction", "known_error": "Seven anion vacancies' levels were 0.6 eV from measured ones on average; formation energies were 0.5 eV off for Schottky and Frenkel pairs, nearly all in halides, and a like calculation of neutral oxygen vacancies was 0.8 eV off."}, "notes": ["Charges from +2 to −2 were calculated, in a supercell of 48 atoms whose images lie 10.4 Å apart. There, at one mean-value k-point, away from Γ, VASP relaxed 16 defect structures with PBEsol, and then, with r²SCAN, the best at each charge that the defect held. A relaxation stops, often at its first step in the second functional, once it is predicted to gain under 4 meV more in the first or 8 meV in the second, and that gain is counted. One that runs out of steps may have up to 50 meV left. The size correction (after Kumagai and Oba) uses a static permittivity of 11.8 to 16.1 by axis, from our DFT code's perturbation theory with r²SCAN. That functional gives this crystal a direct gap of only 0.28 eV, so the permittivity is a rough one, from a coarse k-mesh that avoids the points of high symmetry.", "The remaining notes are on the crystal's structure and ground state.", "r²SCAN puts Cu's and Ag's filled d levels too high, so such a compound's gap is typically 0.6 to 1.1 eV too narrow, and can close."], "caution": "Some of these results are doubtful; see the notes after them.", "values": {"host_band_gap_eV": 1.04, "stable_charges": [0, -1], "further_charges_may_be_stable": true, "transition_levels": [{"charges": "0/-1", "above_valence_band_eV": 1.02, "below_conduction_band_eV": 0.02}], "formation_energy_with_fermi_level_at_valence_band_top_eV": {"0": 1.09, "-1": 2.11, "-2": 3.43}, "formation_energy_with_fermi_level_in_mid_gap_eV": 1.09, "growth_for_these_energies": {"favours_the_defect": "most", "chemical_potentials_from_elements_at_0_K_eV": {"S": -0.49}, "in_equilibrium_with": ["the phases into which the crystal would decompose, in its place", "elemental Hg", "solid Ag₂HgGeS₄ from the Materials Project", "solid GeS₂ from the Materials Project", "solid Cu₅Ge₂S₇ (structure by analogy)"]}, "opposite_growth": {"chemical_potentials_from_elements_at_0_K_eV": {"S": -0.46}, "in_equilibrium_with": ["the phases into which the crystal would decompose, in its place", "solid Ag₂HgGeS₄ from the Materials Project", "solid GeS₂ from the Materials Project", "solid Cu₅Ge₂S₇ (structure by analogy)", "solid HgS from the Materials Project"], "adds_to_formation_energy_eV": 0.03}, "unpaired_electrons": {"0": 0, "-1": 1}}, "structure": {"cell": {"a": 5.632, "c": 10.804}, "sites": [["Ag", "2a", 0, 0, 0], ["Cu", "2b", 0, 0, 0.5], ["Hg", "2c", 0, 0.5, 0.25], ["Ge", "2d", 0, 0.5, 0.75], ["S", "8g", 0.2051, 0.2579, 0.6237]], "relaxed_in": "r²SCAN", "starting_structure": "a calculated one from the Open Quantum Materials Database"}, "ground_state": {"method": "r²SCAN", "program": "our DFT code", "energy_above_hull_meV_per_atom": 6, "magnetic_order": "none"}, "notes_on_the_results": {"notes": ["Aligned by the mean electrostatic potential, HSE06's valence-band top lies 0.58 eV below r²SCAN's, and its conduction-band bottom 0.17 eV above r²SCAN's, whose gap is 0.28 eV with the supercell's settings. These values leave out spin–orbit coupling, which narrows the ground state's gap by 0.03 eV. Unless it is said below, a deep level stays put while those edges move, so its depth changes by that edge's shift.", "It isn't known whether the defect can turn positive.", "At a charge of 0, one Hg atom nearby moves 1.2 Å towards the site, and then has 1 Ge at 2.69 Å and 2 S at 2.85 Å. At a charge of −1, with one unpaired electron and 54% of the atoms' spin on one Ge, one Hg and three S, one Hg atom nearby moves 1.7 Å towards the site, and then has 1 Cu at 2.82 Å, 1 Ge at 2.89 Å, 1 Ag at 2.92 Å and 3 S at 3.36 to 3.43 Å.", "At a charge of +2 it or the atoms near it can rearrange, but the best such structure that was found seems to miss being stable by 0.62 eV (which isn't settled) where it comes nearest: its nearest Ge (at first 2.25 Å away) moves about 0.05 Å inwards, its nearest Cu (at first 2.29 Å away) moves about 0.6 Å outwards, its nearest Ag (at first 2.53 Å away) moves about 0.55 Å outwards, and its nearest Hg (at first 2.59 Å away) moves about 0.6 Å outwards.", "These energies put the crystal 6 meV per atom above its competing phases of other formulas, which is within the functional's error, so it is taken as level with them, which narrows the chemical potentials' range or fixes them.", "This method gives each carrier all of its band edge's move from r²SCAN to HSE06, or none of it, though a carrier may really take a part. Carriers in a wide orbital are given all of it, which raises the calculated state by 1.2 eV at a charge of +2 and 0.6 eV at +1, and may be too much. So the energy at a charge of +2 or +1 turns on that, and isn't settled.", "The charge +1 would be stable if its energy weren't taken to move with the valence-band top from r²SCAN to HSE06. In our runs HSE06 gave about two thirds of such defects a positive charge, so any level near that band may be wrong, and +1 may be stable.", "These numbers aren't settled, and are only for information. With the Fermi level at the valence-band top, the formation energy came out at 1.72 eV at a charge of +2 and 1.44 eV at +1.", "At a charge of −2, where it isn't stable, the last carriers may be the band's own, which only so small a cell holds near the defect. The level (0/−1) lies inside r²SCAN's own conduction band, and would leave the gap if it moved with that edge to HSE06's. The level (0/−1) lies so near the conduction-band bottom that the charge −1 may not be stable. Only the nearest neighbours are listed, so longer bonds may be left out."]}, "run_times": {"this_property": ["Our DFT code, r²SCAN single point (8 atoms, 4×4×4 k-mesh): 8 s on 4 vCPUs (Intel Xeon Platinum 8488C).", "Our DFT code, HSE06 single point with band energies (8 atoms, 5×5×5 k-mesh, bands at 1 k-point): 70 s on 16 vCPUs (AMD EPYC).", "Our DFT code, r²SCAN single point with band energies (8 atoms, 5×5×5 k-mesh, bands at 4 k-points): 10 s on 4 vCPUs (AMD EPYC).", "Our DFT code, r²SCAN DFPT permittivity and Born charges with their ground state (8 atoms, 4×4×4 k-mesh): 6.6 min on 4 vCPUs (AMD EPYC).", "Our DFT code, r²SCAN DFPT Γ-point phonons with their ground state (8 atoms, 4×4×4 k-mesh): 6.0 min on 16 vCPUs (AMD EPYC).", "pydefect, finite-size charge corrections, 16 runs: 2 to 3 s each on 4 vCPUs, summing to 35 s.", "Its runs, timed or not, include those on the perfect crystal, and any on an element, but not those behind its hull of competing phases."]}}